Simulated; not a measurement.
{"formula": "Rb2Ni3InF12", "space_group": "R-3m", "property": "Bader charges", "method": {"name": "r²SCAN+U (U = 2.4 eV on Ni), with Bader's analysis of the density", "program": "our DFT code", "known_error": "In our tests on over 100 crystals, our DFT code's and VASP's mean charges of an element differed by 0.01 e in the median, and by about 0.3 e at most, in perchlorates, where our DFT code's match a calculation with all the electrons."}, "notes": ["Sites are numbered by element in the order of the structure's list, and are given only where an element's atoms differ by 0.05 e or more.", "A Bader charge is not an oxidation state: in a salt it's usually smaller, and in an alloy it also counts how the atoms share the space.", "Our own script averages the atoms' charges, and gives any maximum of the density on a bond between two like atoms of a non-metal or metalloid to those atoms.", "Electrons between the atoms, as in an electride, count as an atom's unless the density has a maximum there.", "The remaining notes are on the crystal's structure and ground state.", "r²SCAN+U can choose the wrong magnetic order, or give one to a crystal that really has none."], "caution": "The crystal's structure or ground state is in some doubt; see the notes after the results.", "values": {"mean_charges_e": {"Rb": 0.94, "Ni": 1.6, "In": 2.19, "F": -0.74}, "charges_of_unlike_sites_e": {"F1": -0.71, "F2": -0.77}, "mean_basin_volumes_Å3": {"Rb": 29.8, "Ni": 8.0, "In": 11.2, "F": 14.8}}, "structure": {"cell": {"a": 7.188, "c": 18.391}, "sites": [["Rb", "6c", 0, 0, 0.3868], ["Ni", "9d", 0.5, 0, 0.5], ["In", "3a", 0, 0, 0], ["F", "18h", 0.1305, 0.8695, 0.1814], ["F", "18h", 0.1424, 0.8576, 0.9412]], "relaxed_in": "r²SCAN+U (U = 2.4 eV on Ni)", "starting_structure": "a calculated one from the Alexandria database"}, "ground_state": {"method": "r²SCAN+U", "program": "our DFT code", "energy_above_hull_meV_per_atom": 18, "magnetic_order": "ferromagnetic", "kind_of_order_is_decided_in_this_method": false}, "notes_on_the_results": {"notes": ["The remaining notes are on the crystal's structure and ground state.", "The magnetic order is undecided, since the lowest states are too close to rank with confidence.", "The crystal comes out as a metal with its U, which suits insulators: a U favours moments, and an order of charges or orbitals that would open a gap can be missed."]}, "run_times": {"this_property": ["Our DFT code, r²SCAN+U single point with Bader charges (18 atoms, 162 k-points, spin-polarised): 38 s on 16 vCPUs (Intel Xeon)."]}}